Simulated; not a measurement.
{"formula": "V6Si5", "space_group": "Ibam", "property": "a calculation that gave no result", "of": {"calculation": "the phonons' Boltzmann equation", "settings": {"functional": "r2SCAN", "temperature": 300, "grain": 100}}, "method": {"name": "the phonons' Boltzmann equation, for the crystal as relaxed in r²SCAN", "program": "dft"}, "notes": ["The remaining notes are on the crystal's structure and ground state.", "r²SCAN can give a metal moments that are too large, or that the real one lacks, and can choose the wrong order."], "structure": {"cell": {"a": 7.46, "b": 15.864, "c": 4.806}, "sites": [["V", "8g", 0, 0.3107, 0.25], ["V", "8j", 0.116, 0.1429, 0], ["V", "8j", 0.2466, 0.4349, 0], ["Si", "4a", 0, 0, 0.25], ["Si", "8j", 0.0898, 0.5635, 0], ["Si", "8j", 0.2013, 0.7862, 0]], "relaxed_in": "r²SCAN", "starting_structure": "a measured one from the Crystallography Open Database"}, "ground_state": {"method": "r²SCAN", "program": "dft", "energy_above_hull_meV_per_atom": 6, "magnetic_order": "ferrimagnetic"}, "notes_on_the_results": {"notes": ["The conductivity isn't settled, since in 6 of the 32 pairs of displaced supercells the electrons settled with other magnetic moments than the crystal's at rest. The supercells have other k-points and another smearing than the ground state, which can change a metal's moments too."]}, "run_times": {"this_calculation": ["Drawing of randomly displaced supercells: 2 s on 4 vCPUs (AMD EPYC).", "r²SCAN single point, 68 runs (spin-polarised): from 70 s (66 atoms, 18 k-points) to 5.7 min (110 atoms, 40 k-points) on 16 vCPUs, summing to 3.5 h.", "Together these used 56 vCPU-hours."]}}